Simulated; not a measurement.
{"material": "amorphous SiO₂/largely crystalline HfO₂ with an oxide layer of 75% Ca and 25% Sn", "family": "dipole layers between amorphous silica and largely crystalline hafnia", "design": {"dopant": "Sn", "codopant": "Ca", "share": 75}, "added_cations_1e14_per_cm2": {"Ca": 5.44, "Sn": 1.81}, "method": "Learned potentials made this structure. NEP89 quenched the two films, and PET-MAD relaxed them, and then, with every mass set to 25 u, melted the middle of the stack at 5000 K, held it at 3200 K for 4.5 ps, cooled it to 1400 K in 9 ps and then to 100 K, and relaxed it. r²SCAN at 500 eV (PAW, Γ point, dipole correction) then relaxed it for up to 12 steps, towards 0.12 eV/Å. Atoms tagged 0 stayed where the potentials put them, and those tagged 2 moved as one body. The undoped stacks' and crystalline oxides' values were calculated beforehand in the DFT code, with the same PAW files. A threshold shift is the vacuum step of a blank, which is the same stack with a layer of HfO₂, less this stack's.", "check_against_measurements": "This method missed its check: for six elements, differences between mean shifts were 0.32 V off, where 0.25 was allowed and predicting no change gives 0.44. That supports a large change's direction, and not its size. The other quantities are unchecked. No measured shift was compared for Ca. No measured shift was compared for Sn.", "limits": "There is no silicon channel, gate metal or fixed charge, and the layer was put at the interface by hand. The potentials have no explicit long-range electrostatics. PET-MAD's energies favour large dipoles more than r²SCAN's do, so it probably exaggerates differences between layers. The slab's free faces can set its gap. The melt's height is fixed by an assumed volume for each oxide, which the added thickness mostly repeats.", "note": "This is one small glass. Its step scatters from glass to glass by 0.6 to 1.2 V, depending on the layer, so only the mean of many is a prediction. A state's shares are as the DFT code divides it among the atoms, and another division would give other shares.", "zero_of_the_shifts": "The blank only adds HfO₂ to HfO₂, which should shift nothing, yet its vacuum step lies 0.26 ± 0.05 V from that of the stack with no layer, for an unknown cause. So the zero of these shifts is unsure by about that much, and those from the blank were mostly more negative than the measured ones.", "threshold_shift_of_all_cells_V": {"mean": -0.666, "standard_error": 0.08, "cells": 123, "mean_from_the_stack_with_no_layer": -0.394}, "r2SCAN": {"vacuum_step_hafnia_less_silica_eV": -0.281, "slab_gap_eV": 3.428, "highest_filled_state_shares": {"O": 0.94, "Si": 0.0, "Hf": 0.04, "Ca": 0.01, "Sn": 0.0}, "lowest_empty_state_shares": {"O": 0.62, "Si": 0.1, "Hf": 0.02, "Ca": 0.04, "Sn": 0.22}, "threshold_shift_V": -0.493, "largest_force_left_eV_per_angstrom": 0.117, "dopants": {"Ca": {"effective_coordination_number": 5.11, "oxygen_bond_angstrom": 2.378, "share_of_its_oxygens_on_Si": 0.52, "share_of_its_oxygens_on_Hf": 0.69}, "Sn": {"effective_coordination_number": 5.07, "oxygen_bond_angstrom": 2.031, "share_of_its_oxygens_on_Si": 0.67, "share_of_its_oxygens_on_Hf": 0.33}}, "Si_O_Si_bridges": 39, "oxygens_on_one_Si": 17, "O_O_bonds": 0}, "structure_from_the_learned_potentials": {"cell_angstrom": [10.5, 10.5, 29.0], "elements": "O O O O O O Si O O O O Si O Si O O O O O O Si Si O O O Si O O Si Si O O Si O O O Si Si O O O Si O Si O Si O O O O O Si Si Si O O Si Si O Si O Si O Si O O O Si O O O Si O O O Hf O O O Hf Hf Hf O O O Hf Hf O O O O O O O O O O O Hf O O Hf O Hf O Hf O O Hf Hf O O Hf O O Hf Hf Hf O O O O O Hf Hf Hf O O O O O O Hf O O O Hf Hf O O Hf Hf O O O Ca Ca O Ca O O O O Sn O O O Ca Ca Ca Sn O", "tags": "100011010110110101000100011010111101001101001011100110001101101100100010121122221211212212122221111112212112212121122112222121111212211211122212111111111111111111", "positions_angstrom": [[10.146, 5.146, 12.604], [0.661, 9.747, 8.237], [6.392, 0.08, 5.972], [7.056, 6.276, 7.862], [6.12, 0.373, 10.468], [6.557, 4.604, 9.816], [3.548, 4.322, 8.484], [0.574, 6.308, 16.135], [1.014, 5.761, 5.614], [2.392, 8.418, 9.907], [10.446, 10.365, 13.265], [2.032, 4.522, 5.913], [8.434, 0.804, 11.806], [6.786, 9.56, 9.935], [0.21, 8.219, 6.119], [8.632, 2.129, 9.53], [8.786, 9.761, 6.962], [3.484, 5.295, 9.739], [6.623, 9.384, 8.386], [3.448, 2.837, 9.131], [7.683, 5.137, 8.793], [1.272, 10.274, 12.385], [4.848, 4.446, 7.515], [6.923, 8.059, 6.037], [3.56, 4.6, 5.261], [10.365, 6.038, 9.567], [7.433, 3.163, 11.726], [0.083, 6.417, 8.026], [1.751, 9.853, 9.458], [8.781, 2.547, 7.986], [2.368, 4.651, 16.978], [2.88, 6.489, 11.808], [6.784, 9.424, 15.195], [4.899, 9.928, 12.729], [0.452, 0.403, 5.859], [0.498, 4.638, 10.028], [10.4, 6.648, 6.416], [6.131, 1.59, 6.54], [2.122, 4.029, 11.88], [9.824, 8.474, 15.459], [1.228, 3.154, 5.464], [9.591, 6.986, 16.076], [7.602, 1.926, 7.099], [0.953, 1.858, 6.425], [0.379, 7.133, 10.694], [5.069, 4.354, 5.908], [8.75, 5.933, 9.799], [7.501, 8.57, 10.873], [10.155, 2.758, 11.628], [2.431, 1.623, 7.035], [10.278, 2.245, 7.479], [0.476, 4.183, 11.634], [8.689, 2.234, 11.154], [3.51, 1.493, 8.227], [5.62, 2.829, 5.588], [5.017, 1.381, 7.693], [5.346, 7.896, 16.737], [6.441, 4.49, 11.46], [8.871, 6.285, 5.929], [3.347, 4.986, 11.34], [1.049, 0.019, 10.767], [7.275, 6.494, 6.27], [4.81, 4.396, 11.785], [1.89, 7.632, 11.24], [2.263, 4.556, 7.525], [8.531, 4.134, 7.855], [1.693, 8.666, 12.469], [10.399, 9.663, 6.792], [6.222, 5.468, 5.516], [3.064, 0.186, 9.036], [7.607, 9.583, 13.806], [7.186, 9.444, 6.851], [0.515, 9.355, 19.959], [4.057, 10.228, 23.726], [7.354, 3.784, 19.307], [9.262, 7.995, 19.602], [9.293, 2.581, 21.725], [7.553, 7.788, 23.681], [7.559, 10.23, 23.729], [5.804, 3.829, 23.309], [5.853, 2.49, 19.548], [7.556, 1.17, 22.204], [5.907, 1.795, 13.703], [7.533, 1.306, 20.087], [4.054, 2.535, 23.676], [0.48, 0.289, 18.351], [4.059, 6.415, 22.203], [9.306, 0.051, 21.915], [2.308, 6.988, 18.149], [4.053, 4.978, 23.734], [0.401, 6.691, 19.956], [2.299, 2.575, 21.724], [0.559, 4.974, 23.739], [9.301, 7.829, 21.723], [5.808, 0.052, 21.912], [3.637, 1.64, 15.604], [8.528, 1.84, 14.814], [6.477, 7.884, 15.553], [2.491, 2.678, 19.631], [7.545, 6.678, 20.003], [1.999, 4.577, 19.433], [5.808, 9.08, 23.301], [5.802, 2.578, 21.721], [3.654, 5.418, 18.304], [7.554, 4.979, 23.738], [9.117, 2.794, 19.563], [9.132, 1.438, 18.126], [0.549, 2.532, 23.679], [9.303, 3.829, 23.313], [5.781, 7.879, 19.656], [5.808, 5.299, 21.919], [4.09, 1.435, 20.095], [7.556, 6.418, 22.209], [4.179, 6.485, 20.071], [7.468, 9.167, 19.883], [2.31, 9.077, 23.302], [0.56, 6.412, 22.206], [9.55, 0.04, 14.992], [6.839, 3.745, 15.941], [2.315, 7.824, 21.717], [7.548, 2.536, 23.682], [4.063, 7.785, 23.674], [9.307, 5.302, 21.926], [2.269, 8.348, 19.624], [4.056, 1.166, 22.201], [0.699, 5.58, 18.112], [9.871, 4.121, 18.294], [6.008, 8.981, 17.814], [0.539, 1.707, 20.019], [0.564, 7.783, 23.673], [2.102, 1.677, 18.004], [2.307, 5.297, 21.916], [9.307, 9.081, 23.306], [4.116, 9.093, 19.637], [5.411, 6.529, 17.669], [0.557, 10.224, 23.732], [6.72, 1.882, 15.676], [7.634, 10.47, 18.384], [6.138, 1.406, 17.788], [2.304, 0.049, 21.913], [0.555, 1.164, 22.206], [2.305, 3.828, 23.309], [2.003, 9.538, 17.919], [5.808, 7.827, 21.717], [3.931, 8.327, 16.219], [8.703, 7.05, 12.116], [4.0, 0.12, 17.547], [8.528, 6.019, 15.404], [1.78, 8.216, 16.109], [0.46, 0.587, 16.194], [4.378, 3.654, 18.87], [5.495, 10.38, 15.402], [7.103, 5.576, 12.408], [6.648, 0.329, 12.456], [9.354, 9.441, 18.137], [9.317, 6.873, 17.759], [7.766, 10.282, 16.218], [1.767, 2.642, 16.04], [7.581, 5.215, 17.523], [8.309, 4.276, 14.059], [4.101, 0.699, 13.989], [2.347, 0.774, 13.042]]}, "structure_after_r2SCAN": {"cell_angstrom": [10.5, 10.5, 29.0], "elements": "O O O O O O Si O O O O Si O Si O O O O O O Si Si O O O Si O O Si Si O O Si O O O Si Si O O O Si O Si O Si O O O O O Si Si Si O O Si Si O Si O Si O Si O O O Si O O O Si O O O Hf O O O Hf Hf Hf O O O Hf Hf O O O O O O O O O O O Hf O O Hf O Hf O Hf O O Hf Hf O O Hf O O Hf Hf Hf O O O O O Hf Hf Hf O O O O O O Hf O O O Hf Hf O O Hf Hf O O O Ca Ca O Ca O O O O Sn O O O Ca Ca Ca Sn O", "tags": "100011010110110101000100011010111101001101001011100110001101101100100010121122221211212212122221111112212112212121122112222121111212211211122212111111111111111111", "positions_angstrom": [[10.095, 5.097, 12.546], [0.661, 9.747, 8.237], [6.392, 0.08, 5.972], [7.056, 6.276, 7.862], [6.036, 0.43, 10.454], [6.557, 4.56, 9.79], [3.548, 4.322, 8.484], [0.536, 5.787, 16.018], [1.014, 5.761, 5.614], [2.398, 8.384, 9.897], [10.353, 10.153, 13.228], [2.032, 4.522, 5.913], [8.415, 0.679, 11.758], [6.638, 9.598, 9.921], [0.21, 8.219, 6.119], [8.619, 2.086, 9.512], [8.786, 9.761, 6.962], [3.461, 5.299, 9.73], [6.623, 9.384, 8.386], [3.448, 2.837, 9.131], [7.683, 5.137, 8.793], [1.228, 10.141, 12.431], [4.848, 4.446, 7.515], [6.923, 8.059, 6.037], [3.56, 4.6, 5.261], [10.336, 6.01, 9.566], [7.374, 3.055, 11.695], [0.083, 6.417, 8.026], [1.761, 9.83, 9.469], [8.781, 2.547, 7.986], [2.344, 4.08, 16.85], [2.87, 6.414, 11.816], [6.76, 8.899, 15.066], [4.882, 9.601, 12.541], [0.452, 0.403, 5.859], [0.406, 4.566, 9.977], [10.4, 6.648, 6.416], [6.131, 1.59, 6.54], [2.059, 3.962, 11.801], [9.794, 7.975, 15.308], [1.228, 3.154, 5.464], [9.57, 6.501, 15.977], [7.602, 1.926, 7.099], [0.953, 1.858, 6.425], [0.403, 7.075, 10.679], [5.069, 4.354, 5.908], [8.721, 5.958, 9.795], [7.301, 8.637, 10.946], [10.089, 2.684, 11.63], [2.431, 1.623, 7.035], [10.278, 2.245, 7.479], [0.405, 4.116, 11.588], [8.632, 2.127, 11.14], [3.51, 1.493, 8.227], [5.62, 2.829, 5.588], [5.017, 1.381, 7.693], [5.332, 7.348, 16.622], [6.397, 4.388, 11.424], [8.871, 6.285, 5.929], [3.307, 4.914, 11.319], [1.095, -0.034, 10.814], [7.275, 6.494, 6.27], [4.763, 4.291, 11.728], [1.905, 7.565, 11.22], [2.263, 4.556, 7.525], [8.531, 4.134, 7.855], [1.72, 8.565, 12.472], [10.399, 9.663, 6.792], [6.222, 5.468, 5.516], [3.064, 0.186, 9.036], [7.609, 9.078, 13.682], [7.186, 9.444, 6.851], [0.494, 8.806, 19.879], [4.025, 9.64, 23.618], [7.32, 3.212, 19.232], [9.247, 7.454, 19.508], [9.261, 1.993, 21.616], [7.521, 7.2, 23.572], [7.527, 9.642, 23.62], [5.772, 3.241, 23.2], [5.82, 1.934, 19.476], [7.524, 0.582, 22.095], [5.907, 1.423, 13.581], [7.5, 0.732, 19.979], [4.022, 1.947, 23.567], [0.467, -0.254, 18.26], [4.027, 5.827, 22.094], [9.274, -0.537, 21.806], [2.287, 6.415, 18.018], [4.021, 4.39, 23.626], [0.397, 6.138, 19.842], [2.267, 1.987, 21.615], [0.527, 4.387, 23.63], [9.269, 7.241, 21.615], [5.776, -0.536, 21.803], [4.013, 1.361, 15.546], [8.333, 1.34, 14.865], [6.42, 7.359, 15.4], [2.471, 2.121, 19.526], [7.516, 6.094, 19.869], [1.975, 4.017, 19.296], [5.777, 8.492, 23.192], [5.77, 1.99, 21.612], [3.639, 4.85, 18.172], [7.522, 4.392, 23.63], [9.083, 2.226, 19.458], [9.1, 0.891, 18.015], [0.517, 1.945, 23.571], [9.271, 3.242, 23.205], [5.754, 7.292, 19.547], [5.776, 4.711, 21.81], [4.06, 0.85, 19.976], [7.524, 5.83, 22.1], [4.154, 5.894, 19.951], [7.437, 8.591, 19.773], [2.278, 8.489, 23.193], [0.528, 5.824, 22.098], [9.466, -0.364, 14.994], [6.675, 3.335, 15.918], [2.283, 7.236, 21.608], [7.517, 1.948, 23.573], [4.031, 7.198, 23.566], [9.275, 4.715, 21.818], [2.213, 7.746, 19.522], [4.024, 0.578, 22.093], [0.679, 5.019, 17.988], [9.806, 3.602, 18.22], [5.972, 8.425, 17.717], [0.521, 1.153, 19.896], [0.532, 7.195, 23.565], [2.134, 1.102, 17.894], [2.276, 4.709, 21.808], [9.275, 8.493, 23.198], [4.069, 8.498, 19.532], [5.398, 5.98, 17.551], [0.525, 9.636, 23.624], [6.455, 1.483, 15.682], [7.608, 9.903, 18.28], [6.089, 0.848, 17.708], [2.272, -0.539, 21.804], [0.523, 0.577, 22.097], [2.273, 3.24, 23.2], [1.956, 8.959, 17.818], [5.777, 7.239, 21.608], [3.911, 7.8, 16.144], [8.629, 6.944, 12.333], [3.988, -0.508, 17.638], [8.466, 5.547, 15.351], [1.781, 7.668, 15.968], [0.457, 0.106, 16.114], [4.349, 3.091, 18.779], [5.463, 9.84, 15.218], [7.036, 5.449, 12.411], [6.702, -0.044, 12.404], [9.344, 8.907, 18.056], [9.316, 6.372, 17.659], [7.727, 9.654, 16.149], [1.938, 2.074, 15.906], [7.593, 4.714, 17.545], [8.066, 3.876, 14.04], [4.163, 0.326, 13.883], [2.288, 0.581, 13.237]]}, "run_times": ["melt and quench of 2 cells with the learned potential PET-MAD, 64 runs (162 atoms): 1,901 to 6,134 s each on 4 vCPUs (AMD EPYC, Intel Xeon).", "r²SCAN relaxation, 128 runs (162 atoms): 123 to 1,045 s each on 16 vCPUs (AMD EPYC, Intel Xeon).", "HSE06 single point, 4 runs (162 atoms): 644 to 1,051 s each on 16 vCPUs (Intel Xeon)."]}